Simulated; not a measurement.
{"formula": "RbCoNpN3", "space_group": "P-1", "property": "effective masses", "method": {"name": "r²SCAN without spin–orbit coupling or phonons, as the bare bands' conductivity masses, averaged over each edge's carriers at 300 K", "program": "The DFT code and BoltzTraP2 26.3.1", "known_error": "We have no test on magnets or on f bands, whose masses depend strongly on the functional."}, "notes": ["A carrier's mass is the harmonic mean over directions.", "The distance to the next band is the least at one k-point, among the states within 0.1 eV of the edge.", "The moments are held in their order, which a real crystal may have lost at 300 K. Another order, even of nearly the same energy, can halve or double a heavy mass.", "Values are capped at 50 mₑ. A heavier mass is only rough, and the interpolation's noise can make it far too light.", "In reality an actinide's 5f bands are much changed by spin–orbit coupling and by correlation, which are left out, so the figures for any edge that is made of them are only a rough guide.", "The remaining notes are on the crystal's structure and ground state.", "A partly filled 5f shell has several states in r²SCAN, and a calculation can end in one that is up to 0.1 eV per atom above the lowest, with another gap and another ranking of the magnetic orders. An order of the 5f electrons can distort a crystal far more here than it really does: in our tests it strained a cubic one by 3.5%.", "The ground state's moments on neptunium are the spins alone, without the orbital moments that spin–orbit coupling brings. The real moments on neptunium, and their order, may be quite different, or they may vanish.", "r²SCAN puts the filled 5f levels of neptunium too high and the empty ones too low, so the real gap may be much wider than r²SCAN's.", "r²SCAN can choose the wrong magnetic order, or give one to a crystal that really has none.", "r²SCAN puts the magnetic metals Cr, Fe and Co too low in energy beside many of their compounds, so this crystal's energy above the hull may be too high."], "caution": "Some of these results are doubtful; see the notes after them.", "values": {"electron_mass_mₑ": 1.2, "electron_masses_by_direction_mₑ": {"along a": 0.46, "at 3° from [01−1]": 3.0, "at 5° from [011]": 38}, "electron_density_of_states_mass_mₑ": 3.1, "effective_density_of_conduction_states_at_300_K_per_cm3": 1.4e+20, "distance_to_the_next_conduction_band_of_its_spin_eV": 0.21, "hole_mass_mₑ": 1.0, "hole_masses_by_direction_mₑ": {"at 4° from the normal to the bc plane": 0.37, "at 4° from [01−1]": 4.2, "at 3° from [011]": "over 50"}, "hole_density_of_states_mass_mₑ": 3.2, "effective_density_of_valence_states_at_300_K_per_cm3": 1.5e+20, "distance_to_the_next_valence_band_of_its_spin_eV": 0.3}, "structure": {"cell": {"a": 3.468, "b": 7.887, "c": 8.205, "alpha": 72.43, "beta": 89.39, "gamma": 87.16}, "sites": [["Rb", "2i", 0.2347, 0.2035, 0.2663], ["Co", "2i", 0.2418, 0.0727, 0.9034], ["Np", "2i", 0.2671, 0.6669, 0.3433], ["N", "2i", 0.1959, 0.1647, 0.6584], ["N", "2i", 0.2683, 0.8489, 0.0596], ["N", "2i", 0.2868, 0.5121, 0.6371]], "relaxed_in": "r²SCAN", "starting_structure": "a calculated one from the Alexandria database"}, "ground_state": {"method": "r²SCAN", "program": "dft", "energy_above_hull_meV_per_atom": 42, "magnetic_order": "antiferromagnetic"}, "notes_on_the_results": {"notes": ["Holes: 0.37 mₑ at 4° from the normal to the bc plane, 4.23 at 4° from [01−1] and 240 at 3° from [011], with a harmonic mean of 1.01. Their density-of-states mass, with all bands and valleys, is 3.24 mₑ. At the edge's own wavevector, the next band of its spin lies 0.39 eV lower. Among the states within 0.1 eV of the edge, that vertical distance falls to about 0.30 eV.", "The gap of these bands, 0.10 eV, is well under HSE06's, 0.99, so their edges may be other states than the real ones, or have other shapes.", "The real crystal may be a metal, without these band edges.", "The magnetic cell is twice as large as the crystal's primitive cell. That folds the bands, so the next band can be the same one, brought from another wavevector.", "The remaining notes are on the crystal's structure and ground state.", "The crystal's relaxation began in space group P2_1/m with 12 atoms in the primitive cell, and didn't keep that symmetry.", "Against the structure on which the magnetic orders were first compared, the lowest one's relaxation strains the crystal by up to 2.8% and shifts atoms by up to 0.19 Å."]}, "run_times": {"this_property": ["r²SCAN single point with band energies, 6 runs (24 atoms, 240 k-points, spin-polarised): from 2.8 min (bands at 1 k-point) to 8.4 min (bands at 294 k-points) on 16 vCPUs (Intel Xeon), summing to 35 min.", "BoltzTraP2, band interpolation and Boltzmann transport (24 atoms, 12 bands, 593 irreducible k-points): 9 s on 4 vCPUs (Intel Xeon).", "Together these used 9.2 vCPU-hours."]}}